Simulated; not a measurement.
{"formula": "Ba2PtZrO6", "space_group": "Fm-3m", "property": "infrared spectrum", "method": {"name": "r²SCAN, from the harmonic vibrations at Γ and the Born charges", "program": "dft", "known_error": "In our tests of r²SCAN on 200 measured infrared and Raman lines of 41 crystals, half of the frequencies were within 1.6% and nine in ten within 7%, soft ones worst, but no intensity was compared with a measurement."}, "notes": ["By symmetry, the optical modes are A1g + Eg + 2T2g, seen in Raman spectra alone; 4T1u, seen in infrared spectra alone; and T1g + T2u, seen in neither.", "Only a few kinds of bond are examined in naming a mode's motion, so it may also stretch others.", "The lines are at their harmonic, transverse frequencies. Stability away from Γ wasn't calculated. Intensities are areas, averaged over directions and for a mole of the formula as it's written. A relative one has the largest as 100, and is null where symmetry forbids the line. Only the main shares of the kinetic energy are given.", "The values leave out spin–orbit coupling.", "The remaining notes are on the crystal's structure and ground state.", "In our tests on compounds of Rh, Ir, Pd, Pt or Au with oxygen or a halogen, the gap in r²SCAN was typically 30 to 50% narrower than HSE06's, which may itself be too wide.", "With spin–orbit coupling a gap in r²SCAN is usually too narrow, so it needn't be nearer the real one than the gap without."], "values": {"infrared_active_lines": 4, "strongest_line_cm-1": 546, "its_intensity_km_per_mol": 7484, "total_intensity_km_per_mol": 12355, "highest_polar_longitudinal_frequency_cm-1": 719, "lines": [{"frequency_cm-1": 118, "symmetry": "T2g", "relative_intensity": null, "raman_active": true, "kinetic_energy": "Ba 100%"}, {"frequency_cm-1": 125, "symmetry": "T1u", "relative_intensity": 9, "raman_active": false, "kinetic_energy": "Ba 57%, Pt 28%"}, {"frequency_cm-1": 129, "symmetry": "T1g", "relative_intensity": null, "raman_active": false, "kinetic_energy": "O 100%"}, {"frequency_cm-1": 255, "symmetry": "T1u", "relative_intensity": 22, "raman_active": false, "kinetic_energy": "Zr 80%, Pt 16%"}, {"frequency_cm-1": 299, "symmetry": "T2u", "relative_intensity": null, "raman_active": false, "kinetic_energy": "O 100%"}, {"frequency_cm-1": 333, "symmetry": "T1u", "relative_intensity": 34, "raman_active": false, "kinetic_energy": "O 79%, Pt 20%"}, {"frequency_cm-1": 346, "symmetry": "T2g", "relative_intensity": null, "raman_active": true, "kinetic_energy": "O 100%"}, {"frequency_cm-1": 546, "symmetry": "T1u", "relative_intensity": 100, "raman_active": false, "kinetic_energy": "O 94%", "motion": "stretches Pt–O and Zr–O"}, {"frequency_cm-1": 682, "symmetry": "Eg", "relative_intensity": null, "raman_active": true, "kinetic_energy": "O 100%", "motion": "stretches Pt–O and Zr–O"}, {"frequency_cm-1": 778, "symmetry": "A1g", "relative_intensity": null, "raman_active": true, "kinetic_energy": "O 100%", "motion": "stretches Pt–O and Zr–O"}]}, "structure": {"cell": {"a": 8.211}, "sites": [["Ba", "8c", 0.25, 0.25, 0.25], ["Pt", "4a", 0, 0, 0], ["Zr", "4b", 0.5, 0.5, 0.5], ["O", "24e", 0.2464, 0, 0]], "relaxed_in": "r²SCAN", "starting_structure": "a calculated one from the Alexandria database"}, "ground_state": {"method": "r²SCAN", "program": "dft", "energy_above_hull_meV_per_atom": 0, "magnetic_order": "none"}, "notes_on_the_results": {"notes": ["The Born charges, as means over directions and each element's atoms, are 2.79 for Ba, 3.39 for Pt, 7.03 for Zr and −2.67 for O. A line's dipole needn't follow from the mean Born charges, since their principal values run from −4.79 to −1.61 for O. A flat surface's strongest phonon polariton, at which the permittivity is −1, lies at 692 cm⁻¹."]}, "run_times": {"this_property": ["r²SCAN DFPT Γ-point phonons, permittivity and Born charges with their ground state (10 atoms, 5×5×5 k-mesh, further k-points of its own for the field's response): 25 s on 16 vCPUs (AMD EPYC)."]}}